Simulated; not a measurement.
{"formula": "Pd8GeSb2", "space_group": "C2/m", "property": "orbital make-up of the electronic states", "method": {"name": "r²SCAN, with Löwdin's projections of the states", "program": "our DFT code", "known_error": "In our tests on 61 crystals, our DFT code and VASP agreed within 0.05 eV on a centre and 1 point on a share nine times in ten, but another choice of orbitals often changes a share by 10 to 60% of itself, and typically moves a centre by 0.1 eV, or by 0.3 for an early metal's d and 0.7 for a metal's p."}, "notes": ["Our DFT code projects the states on free atoms' orbitals, made orthogonal by Löwdin's method, and our own script averages over energy, so counts and shares are approximate.", "A shell's centre is the mean energy of the middle 80% of its filled states, over all its element's atoms, and its marks are the means around their 10% and 90% points. Its count includes its share of the bonds, so a formally empty shell has one too.", "Energies are from the Fermi level, and states are counted down to −12 eV, or −17 for Ge 4s, Ge 4p, Sb 5s and Sb 5p. A shell may have gaps between its marks, so its centre is a mean and needn't be a level. Weight in a distant band can pull a mark far out, and the centre too.", "Densities of states are of both spins, and are converged to about 5%, except beside narrow peaks and in dips. Those at the Fermi level are averaged over about 0.1 eV, so beside a steep edge they take in its tail.", "The rest of the states lies in shells that aren't named, such as most elements' outer s, or in no orbital, as between the atoms. Most metals' empty p shells aren't projected on, so their neighbours' counts and shares take in part of that weight.", "These states are calculated without spin–orbit coupling, which would split Sb 5p."], "structure": {"cell": {"a": 14.406, "b": 4.286, "c": 6.312, "beta": 112.32}, "sites": [["Pd", "4i", 0.09, 0, 0.4298], ["Pd", "4i", 0.1636, 0, 0.9395], ["Pd", "4i", 0.3104, 0, 0.7307], ["Pd", "4i", 0.4758, 0, 0.1957], ["Ge", "2a", 0, 0, 0], ["Sb", "4i", 0.3236, 0, 0.3257]], "relaxed_in": "r²SCAN", "starting_structure": "a calculated one from the Alexandria database"}, "values": {"filled_shells": {"Pd 4d": {"electrons_per_atom": 9.4, "centre_eV": -3.01, "lower_mark_eV": -5.1, "upper_mark_eV": -1.3}, "Ge 4s": {"electrons_per_atom": 1.4, "centre_eV": -9.56, "lower_mark_eV": -10.2, "upper_mark_eV": -3.3}, "Ge 4p": {"electrons_per_atom": 2.7, "centre_eV": -4.14, "lower_mark_eV": -6.0, "upper_mark_eV": -0.8}, "Sb 5s": {"electrons_per_atom": 1.5, "centre_eV": -10.37, "lower_mark_eV": -11.4, "upper_mark_eV": -3.2}, "Sb 5p": {"electrons_per_atom": 3.2, "centre_eV": -4.53, "lower_mark_eV": -6.3, "upper_mark_eV": -0.8}}, "states_at_the_fermi_level_per_eV_per_atom": 0.36, "mean_states_per_eV_per_atom_in_ranges_from_the_fermi_level": {"−1.5 to 0 eV": 0.72, "−0.3 to 0 eV": 0.38, "0 to 0.3 eV": 0.32, "0 to 1.5 eV": 0.34}, "shares_at_the_fermi_level_percent": {"Pd 4d": 50, "Sb 5p": 23, "Ge 4p": 9, "Sb 5s": 3, "Ge 4s": 2, "the rest": 13}, "states_at_the_fermi_level_per_eV_per_atom_of_its_element": {"Pd 4d": 0.25, "Ge 4s": 0.072, "Ge 4p": 0.36, "Sb 5s": 0.059, "Sb 5p": 0.46}}, "ground_state": {"method": "r²SCAN", "program": "our DFT code", "energy_above_hull_meV_per_atom": 31, "magnetic_order": "none"}, "notes_on_the_results": {"notes": ["Within 1.5 eV of the Fermi level the density of states, per eV and atom and averaged over about 0.1 eV, is highest (1.63) at the lower end of that range. Within 1.5 eV of the Fermi level it is lowest (0.27) at the upper end of that range."]}, "run_times": {"this_property": ["Our DFT code, r²SCAN single point with density of states (11 atoms, 486 k-points, 2,816-point k-mesh for the density of states): 52 s on 16 vCPUs (AMD EPYC)."]}}